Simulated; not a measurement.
{"formula": "Hg3O2F2", "space_group": "P2_1/c", "property": "relaxed structure and formation energy", "method": {"name": "r²SCAN", "program": "dft", "known_error": "On oxides and halides in our tests, it missed measured formation enthalpies by 0.07 eV per atom and volumes by 1% on average. Its competing phases and elements may have used any of our builds. Put on one zero, their energies agreed within 0.13 meV per atom in nine of ten, but about one magnetic run in fifty ended in another state."}, "notes": ["A learned potential took the relaxation's first steps, and DFT finished it. No distortion of lower symmetry was looked for, except any that an order of spins or orbitals brings, so the crystal may be unstable against one.", "The values with spin–orbit coupling rest on a further run, with no atom moved. All the others leave it out.", "The hull is built from a list of measured and predicted phases of these elements, in the same method. Most of those were relaxed by a learned potential and then loosely by DFT, which in a few left the potential's cell as it was.", "A label such as Hg1 counts that element's sites, in the structure's order.", "The formation energy is relative to solid Hg, O₂ molecules and F₂ molecules.", "Our list of phases has no other structure of this formula, so none was compared."], "caution": "Some of these results are doubtful; see the notes after them.", "structure": {"cell": {"a": 5.791, "b": 6.999, "c": 6.377, "beta": 118.42}, "sites": [["Hg", "2a", 0, 0, 0], ["Hg", "4e", 0.3624, 0.0882, 0.6936], ["O", "4e", 0.3498, 0.1257, 0.0755], ["F", "4e", 0.1283, 0.6513, 0.9287]], "relaxed_in": "r²SCAN", "before_relaxation": {"source": "a calculated one from the Open Quantum Materials Database", "space_group": "P2_1/c", "cell": {"a": 5.794, "b": 6.885, "c": 6.446, "beta": 117.8}, "sites": [["Hg", "2a", 0, 0, 0], ["Hg", "4e", 0.3625, 0.078, 0.6945], ["O", "4e", 0.3502, 0.1332, 0.0656], ["F", "4e", 0.1268, 0.656, 0.9142]]}}, "values": {"formation_energy_eV_per_atom": -0.908, "energy_above_hull_meV_per_atom": 30, "cohesive_energy_eV_per_atom": 2.17, "band_gap_eV": 0.63, "gap_is_direct": false, "least_direct_gap_eV": 0.74, "density_g_per_cm3": 9.81, "volume_Å3_per_atom": 16.24, "magnetic_order": "none", "formation_energy_with_spin_orbit_eV_per_atom": -0.9, "band_gap_with_spin_orbit_eV": 0.57, "least_direct_gap_with_spin_orbit_eV": 0.66, "dimensions_of_bonding": 3, "is_polar": false, "nearest_neighbours_Å": {"Hg–O": 2.04, "Hg–F": 2.31}, "neighbours": {"Hg1": "2 O at 2.04 Å (180° apart) and 4 F (2 at 2.65 and 2 at 2.69 Å)", "Hg2": "3 O (1 at 2.13, 1 at 2.20 and 1 at 2.49 Å) and 2 F at 2.31 and 2.60 Å", "O": "4 Hg (3 at 2.04 to 2.20 and 1 at 2.49 Å)", "F": "4 Hg (1 at 2.31 and 3 at 2.60 to 2.69 Å)"}, "shortest_distances_of_other_pairs_Å": {"Hg–Hg": 3.31}, "lowest_mixture_of_other_formulas": [{"formula": "Hg2OF2", "space_group": "Cmcm", "share_of_atoms": 0.714, "formation_energy_eV_per_atom": -1.152, "structure_is_from": "our own calculations"}, {"formula": "HgO", "space_group": "Pnma", "share_of_atoms": 0.286, "formation_energy_eV_per_atom": -0.403, "structure_is_from": "the Materials Project"}], "energy_above_that_mixture_meV_per_atom": 30}, "notes_on_the_results": {"notes": ["With a gap as narrow as this crystal's, r²SCAN can put the wrong valley lowest, as it does in Ge.", "Through its 2 O and 4 F, Hg1 shares edges with 4 Hg, and corners with 10 Hg (Hg–O/F–Hg 102 to 131°). Through its 3 O and 2 F, Hg2 shares edges with 4 Hg, and corners with 7 Hg (Hg–O/F–Hg 102 to 131°).", "No moments survive from a start with parallel spins.", "The band gap is indirect, from the zone-boundary point k = (0.5, 0, 0) to Γ. The least direct gap lies at Γ. Here k is in the reciprocal axes of the conventional cell.", "At its size, the gap in r²SCAN is typically 20 to 40% too narrow, by our tests, and can be under half the real one."]}, "run_times": {"relaxation_and_ground_state": ["The learned potential PET-MAD, first guess at the structure, which DFT may not use (14 atoms): 11 s on 4 vCPUs (AMD EPYC).", "r²SCAN single point, 2 runs (14 atoms): 21 s (60 k-points) and 30 s (48 k-points, spin-polarised) on 4 vCPUs (Intel Xeon).", "r²SCAN single point (14 atoms, 192 k-points): 9 s on 16 vCPUs (Intel Xeon).", "r²SCAN relaxation, 2 runs (14 atoms): 14 s (180 k-points, 2 steps) and 26 s (90 k-points, 10 steps) on 16 vCPUs (Intel Xeon).", "r²SCAN single point with band energies (14 atoms, 120 k-points, bands at 197 k-points): 17 s on 16 vCPUs (Intel Xeon).", "r²SCAN single point with band energies (14 atoms, 120 k-points, bands at 20 k-points): 24 s on 4 vCPUs (Intel Xeon).", "r²SCAN+SOC single point with band energies (14 atoms, 60 k-points, bands at 14 k-points): 11 s on 16 vCPUs (Intel Xeon).", "Together these used 26 vCPU-minutes."]}}